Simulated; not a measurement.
{"formula": "Ba4As3", "space_group": "I-43d", "property": "electric field gradients and quadrupole couplings", "method": {"name": "r²SCAN+rVV10", "program": "dft", "known_error": "In our tests on 74 crystals, none a known magnet or with a U, 83 quadrupole couplings lay typically 10% from the measured ones, but small ones can be far off, and in four salts with nearly degenerate d orbitals Fe's Mössbauer splittings were mostly 1.6 to 3 times too large."}, "notes": ["The gradients are for atoms at rest. Vzz is the tensor's principal value of largest size. A coupling is the size of eQVzz/h, for the isotope's tabulated quadrupole moment Q (Stone, IAEA, INDC(NDS)-0833, 2021)."], "caution": "Some of these results are doubtful; see the notes after them.", "values": {"sites": {"Ba": {"Vzz_1e21_V_per_m2": -6.66, "asymmetry": 0.0, "isotope": "137Ba", "quadrupole_coupling_size_MHz": 38.0, "highest_NQR_line_MHz": 19.0}, "As": {"Vzz_1e21_V_per_m2": 1.53, "asymmetry": 0.0, "Vzz_axis": "along ⟨100⟩", "isotope": "75As", "quadrupole_coupling_size_MHz": 11.5, "highest_NQR_line_MHz": 5.75}}}, "structure": {"cell": {"a": 9.913}, "sites": [["Ba", "16c", 0.0712, 0.0712, 0.0712], ["As", "12a", 0.375, 0, 0.25]], "relaxed_in": "r²SCAN+rVV10", "starting_structure": "a calculated one from the Materials Project"}, "ground_state": {"method": "r²SCAN+rVV10", "program": "dft", "energy_above_hull_meV_per_atom": 42, "magnetic_order": "ferromagnetic", "kind_of_order_is_decided_in_this_method": false}, "notes_on_the_results": {"notes": ["The run for the nuclei lost most of the crystal's weak moments, so its values aren't those of the magnetic state.", "Among the atoms of As, Vzz lies along 3 different directions.", "By Löwdin's projections, As's p orbital along the axis of Vzz holds 1.31 electrons, and the two across it 1.30 each on average. These counts move charge from anions to cations, so they compare only between sites with like neighbours, and to about 0.03 electron. In our tests an imbalance of under 0.2 electron followed the gradient poorly.", "At Ba, a coarser mesh of k-points may change the gradient by up to a quarter, or by 0.04 × 10²¹ V/m² where it is small.", "The remaining notes are on the crystal's structure and ground state.", "DFT often gives a metal weak moments that the real one lacks, so this one's may not be real."]}, "run_times": {"this_property": ["r²SCAN+rVV10 single point with electric field gradients, 2 runs (14 atoms, spin-polarised): 44 s (6×6×6 k-mesh) and 2.2 min (8×8×8 k-mesh) on 16 vCPUs (AMD EPYC).", "r²SCAN+rVV10 single point (14 atoms, 6×6×6 k-mesh, spin-polarised): 47 s on 16 vCPUs (AMD EPYC).", "Together these used 60 vCPU-minutes."]}}